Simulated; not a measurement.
{"formula": "SnSe", "space_group": "Cmcm", "property": "refractive index and optical absorption", "method": {"name": "r²SCAN+rVV10 by independent particles, moved to HSE06's gap, without excitons, local fields, phonons or spin–orbit coupling", "program": "dft", "known_error": "In our tests on 54 crystals with direct gaps over 1.2 eV, it missed the refractive index measured below the gap by 3% on average, while Abbe numbers were about a quarter too high, and absorption near the edge was often only half the measured."}, "notes": ["Local fields would lower the index and the absorption most for light polarised perpendicular to its layers. In our tests on four layered semiconductors, that index less the one within the layers was 0.2 to 0.6 too high, so a large birefringence may be half the real one, and a small one many times too small or of the wrong sign.", "Coordinates of k are in the reciprocal axes of the conventional cell.", "The remaining notes are on the crystal's structure and ground state.", "A real form can lie above another if it is made at high pressure or temperature. DFT can also misrank two forms, as r²SCAN puts rutile above anatase, and hcp Co above bcc."], "caution": "The crystal's structure or ground state is in some doubt; see the notes after the results.", "values": {"refractive_index_at_long_wavelengths": 4.58, "electronic_permittivity": 21.0, "refractive_index_at_589_nm": 5.85, "refractive_index_at_589_nm_by_polarisation": {"along a": 6.79, "along b": 4.32, "along c": 6.18}, "birefringence_at_long_wavelengths": 1.273, "birefringence_at_589_nm": 2.475, "abbe_number": null, "onset_of_direct_absorption_at_1_per_μm_eV": 0.78, "onset_above_band_gap_eV": 0.3, "onset_of_direct_absorption_at_10_per_μm_eV": 1.44, "direct_absorption_at_589_nm_per_μm": 59, "efficiency_of_an_ideal_solar_cell_0.5_μm_thick_by_direct_absorption_percent": 11.2}, "measured": ["Measured on SnSe (Pnma): electronic permittivity 16 (single crystal, along c, 295 K, far-infrared reflectance).", "Measured on SnSe (Pnma): electronic permittivity 18 (single crystal, along b, 295 K, far-infrared reflectance).", "Measured on SnSe (Pnma): refractive index 3.8 (at 589 nm).", "Measured on SnSe (orthorhombic distorted rock salt, Pnma): refractive index 3.9 (300 K).", "Measured on SnSe (Pnma): refractive index 3.595 (extrapolated to infinite wavelength).", "Measured on SnSe (Pnma): refractive index 3.595 (long-wavelength limit, n infinity)."], "structure": {"cell": {"a": 4.249, "b": 11.787, "c": 4.224}, "sites": [["Sn", "4c", 0, 0.1252, 0.25], ["Se", "4c", 0, 0.3547, 0.25]], "relaxed_in": "r²SCAN+rVV10", "starting_structure": "a calculated one from the Materials Project"}, "ground_state": {"method": "r²SCAN+rVV10", "program": "dft", "energy_above_hull_meV_per_atom": 20, "magnetic_order": "none"}, "notes_on_the_results": {"notes": ["Every transition is moved up by 0.14 eV, which makes the least direct gap 0.72 eV, as in HSE06. The band gap in HSE06 is 0.48 eV, and without phonons nothing is absorbed between the two.", "The transition across r²SCAN+rVV10's least direct gap, at a point near k = (0, 1, 0.33), is allowed: its Kane energy 2|p|²/m is 3.5 eV, as a mean over polarisations (0.00 along a, 0.00 along b and 11 along c).", "Some polarisation reaches 1 per μm at 0.72 eV, and at 1.28 eV all of them do, a spread of 0.56 eV. By axis, it is first reached at 1.14 eV along a, 1.28 eV along b and 0.72 eV along c.", "Up to 8 eV, the mean ε₂, smoothed, has a peak of 38 at 2.3 eV.", "Light of 589 nm lies above the direct gap, so the index there is the real part of a complex one, which we haven't tested and which can change fast with the wavelength. The mean index doesn't rise from 656 nm to 486, where it is 5.86 and 3.86, so it has no Abbe number.", "Sunlight (AM1.5G) offers 66.8 mA/cm² above the band gap of 0.48 eV, of which a film 500 nm thick on a mirror, with no reflection at its front, absorbs 54.7. With only the radiative loss of a perfect absorber with that gap, a film's efficiency would be 11.2%.", "The onsets share the error of HSE06's gap. In our tests on 27 semiconductors to which it gave under 1 eV, HSE06 missed the measured gap by 0.2 eV on average.", "The remaining notes are on the crystal's structure and ground state.", "The crystal lies 20 meV per atom above another structure of this formula, one from the Materials Project in space group Pnma.", "In r²SCAN+rVV10, a gap as narrow as this crystal's is often half the real one, or less."]}, "run_times": {"this_property": ["HSE06 single point with band energies, 3 runs (4 atoms, 189 k-points): from 61 s (bands at 8 k-points) to 70 s (bands at 9 k-points) on 16 vCPUs (AMD EPYC), summing to 3.2 min.", "r²SCAN+rVV10 single point with independent-particle optics, 2 runs (4 atoms, 288 k-points): 11 s (1 k-point for the optics, 7 empty bands) and 3.5 min (20 empty bands) on 4 vCPUs.", "Together these used 67 vCPU-minutes."]}}